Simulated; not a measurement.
{"formula": "Ca4GaP", "space_group": "P4/mmm", "property": "plasma frequency and Fermi velocity", "method": {"name": "r²SCAN", "program": "The DFT code and BoltzTraP2 26.3.1", "known_error": "In our tests on 28 metals, its plasma frequencies missed the measured ones by 13% in the median and were mostly too high, most of all in the magnets Fe and FeSn, at 1.7 and 2.6 times the measured."}, "notes": ["BoltzTraP2 interpolated the bands from 700 irreducible k-points. The sums over the Fermi surface are at 300 K, without spin–orbit coupling. The plasma frequency is Drude's, unscreened. All electrons are taken to have one mean free path λ, which isn't calculated. Correlations that make electrons heavier are left out."], "structure": {"cell": {"a": 5.042, "c": 7.028}, "sites": [["Ca", "4i", 0, 0.5, 0.2485], ["Ga", "1a", 0, 0, 0], ["P", "1d", 0.5, 0.5, 0.5]], "relaxed_in": "r²SCAN", "starting_structure": "a calculated one from the Alexandria database"}, "values": {"plasma_frequency_eV": 1.08, "rms_fermi_velocity_1e5_m_per_s": 2.07, "resistivity_times_mean_free_path_1e-16_ohm_m2": 104, "lowest_plasma_frequency_eV": 1.04, "highest_plasma_frequency_eV": 1.17, "resistivity_times_mean_free_path_along_best_axis_1e-16_ohm_m2": 95.3, "resistivity_times_mean_free_path_along_worst_axis_1e-16_ohm_m2": 127}, "ground_state": {"method": "r²SCAN", "program": "dft", "energy_above_hull_meV_per_atom": 40, "magnetic_order": "none"}, "notes_on_the_results": {"notes": ["The plasma frequency is 1.04 eV in the ab plane and 1.17 along c, with a root mean square of 1.08. On their own k-mesh, these sums have 0.31 states per eV and atom at the Fermi level.", "The resistivity times λ is 95.3 × 10⁻¹⁶ Ω m² in the ab plane and 127 along c, with a harmonic mean of 104."]}, "run_times": {"this_property": ["r²SCAN single point with band energies, 2 runs (6 atoms, 256 k-points): 14 s (bands at 120 k-points) and 15 s (bands at 50 k-points) on 4 vCPUs (Intel Xeon).", "r²SCAN single point with band energies, 5 runs (6 atoms, 256 k-points): from 9 s (bands at 320 k-points) to 13 s (bands at 700 k-points) on 16 vCPUs (Intel Xeon), summing to 53 s.", "BoltzTraP2, band interpolation and Boltzmann transport, 4 runs (6 atoms, 4 bands): from 2 s (50 irreducible k-points) to 5 s (700 irreducible k-points) on 4 vCPUs (AMD EPYC), summing to 12 s.", "Together these used 17 vCPU-minutes."]}}